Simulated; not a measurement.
{"subject": "Diffusion of one Bi adatom at a close-packed step of Au(100)", "series": ["Adatoms at a close-packed step of Au(100), in which the adatom changes", "Bi adatoms at a close-packed step of metals' fcc (100) faces, in which the substrate's metal changes"], "substrate": "The cell has Au₈₀ and one adatom, in 11.60 × 13.29 Å at 84°, and is 24.1 Å high. It was cut from the fcc crystal (a = 4.101 Å in r²SCAN+rVV10), with close-packed rows along x, and its lowest 40 atoms are held. The slab is the vicinal (9 1 1) face, whose straight steps have no kinks and lie only four or five rows apart. The clean slab was relaxed in each semilocal method, also from one random shake, which found nothing lower by over 0.02 eV. No other reconstruction was tried, whatever the real face does.", "method": {"r²SCAN+rVV10": "Plane-wave PAW in the DFT code, with a cutoff of 450 eV (the middle of a smooth one), 3 × 3 k-points centred on Γ, Gaussian smearing of 0.15 eV extrapolated to zero, and a dipole correction. Spin is collinear, with a free moment. Each site and saddle is converged to 0.03 eV/Å on DFT's own forces, and each saddle's DFT curvature along its path is negative or nearly zero, unless a doubt says otherwise. Forces had an SCF tolerance of 1e-6 eV an atom, which is looser than the default. Each energy had the default, and the program's search for lower electronic states.", "PBEsol": "Converged in the same way at its own lattice constant (-0.4%), with a cutoff of 420 eV. Its points began at r²SCAN+rVV10's, and it had no search of its own for other sites or paths.", "RPBE": "Converged in the same way at its own lattice constant (+2.4%), with a cutoff of 420 eV. Its points began at r²SCAN+rVV10's, and it had no search of its own for other sites or paths.", "search": "The learned potential PET-MAD-S v1.6.0, corrected to this case's 34 r²SCAN+rVV10 points, proposed the structures. From 18 unlike places it found 5 sites and traced 7 paths between sites, and 3 exchanges with one surface atom, of which DFT followed the lowest if it came within about 0.6 eV of the hops. Every energy here is DFT's, but which sites a saddle joins, and the stability of each point in other directions, rest on that corrected potential.", "left_out": "The energies have no zero-point or thermal part, and no spin–orbit coupling. The cell is neutral, and the surface has no defects but those named."}, "known_errors": ["Against 5 measured barriers along steps, r²SCAN+rVV10's median error is 35% (0.27 eV), and against 10 measured Ehrlich–Schwoebel barriers it is 0.15 eV (120% of their mean size), with 0.68 eV the worst. PBEsol's are 39% and 136%, and RPBE's 30% and 98%. Always guessing the median measured value would err by 18% and 0.05 eV (44%), so both miss our marks. It was noticed afterwards that one measured descent probably counts from a trap at the step's brink. Counted so, r²SCAN+rVV10's median error falls to 0.10 eV (85%), which still misses. Real steps have kinks, at which descent can be easier. On flat faces, mostly of metals, r²SCAN+rVV10's barriers have a median error of 26% against 87 measurements, which misses our mark of 20%.", "Against 26 measured adsorption energies of metal atoms, nearly all on metals, r²SCAN+rVV10's median error is 26% (0.53 eV; always guessing the measured median gives 15%), and it binds too strongly in 21. That misses our mark of 10%.", "A harder search from other starts, begun on another potential, was made for 7 random cases of this sort (1 slower one had not ended, and may do worse). It changed none of 27 barriers by over 0.03 eV, and 1 more had a value in only one of the searches. Rearranged structures are only met by chance, and it met one over 0.1 eV below the usual search's lowest in none of those cases.", "In 4 random cases at steps, one more layer with a finer k-mesh and more vacuum changed barriers by a mean of 0.02 eV (4% of their mean size) and at most 0.05 eV, and adsorption energies by a mean of 0.01 eV (1% or less of their mean size) and at most 0.01 eV. It changed one case's Ehrlich–Schwoebel barriers by more, from +0.09 to -0.06 eV by a hop, and from -0.07 to -0.16 by exchange. Wider terraces weren't tried. "], "meanings": "An adsorption energy is from the clean slab and the free atom, and is negative where the atom binds. The terrace's hop runs along the step, between the first and second rows behind the edge's own. A barrier for descending counts from the lowest site at the brink, or from the terrace's if the brink has none. An Ehrlich–Schwoebel barrier is the descent's saddle less that of the terrace's hop. In an exchange the adatom takes the place of an atom of the edge, and pushes it out to the step's foot. Exchange on the terrace and along the foot isn't covered, though on some (100) faces it is the terrace's easier move.", "energies_eV": {"barrier for hopping on the terrace": {"r²SCAN+rVV10": 0.826, "PBEsol": 0.845, "RPBE": 0.74}, "barrier for hopping along the step's foot": {"r²SCAN+rVV10": 0.395, "PBEsol": 0.412, "RPBE": 0.335}, "barrier for descending by a hop": {"r²SCAN+rVV10": 1.103, "PBEsol": 1.148, "RPBE": 0.96}, "Ehrlich–Schwoebel barrier, by a hop": {"r²SCAN+rVV10": 0.216, "PBEsol": 0.249, "RPBE": 0.143}, "barrier for descending by exchange": {"r²SCAN+rVV10": 0.833, "PBEsol": 0.869, "RPBE": 0.684}, "Ehrlich–Schwoebel barrier, by exchange": {"r²SCAN+rVV10": -0.054, "PBEsol": -0.031, "RPBE": -0.133}, "energy at the step's foot, from the terrace": {"r²SCAN+rVV10": 0.02, "PBEsol": 0.01, "RPBE": 0.1}, "adsorption energy at the step's foot": {"r²SCAN+rVV10": -3.505, "PBEsol": -3.902, "RPBE": -2.733}}, "agreement_between_methods": ["The barrier for hopping along the step's foot spans 0.077 eV among these 3 methods, or 20% of their mean size.", "The adsorption energy at the step's foot spans 1.169 eV among these 3 methods, or 35% of their mean size.", "Of descent by a hop and descent by exchange, descent by exchange is lower in r²SCAN+rVV10, PBEsol and RPBE.", "They agree on the sign of each energy that more than one of them gives."], "rates_per_second": {"about": "At 25, 100, 250 and 400 °C, for crossing one copy of that saddle from the site that its barrier counts from, by transition-state theory with no tunnelling or recrossing. Every method takes r²SCAN+rVV10's prefactors, which treat the adatom alone, on a held slab, as a quantum harmonic oscillator. The prefactors haven't been checked against measurements, and an error of 0.1 eV in a barrier changes a rate 49-fold at 25 °C and 5.6-fold at 400 °C.", "hopping on the terrace": {"prefactor": "1.6e12, 1.6e12, 1.6e12, 1.6e12 (from vibrations of 2.2, 2.2 and 3.2 THz at the site, and 2.8 and 3.5 THz across the saddle)", "r²SCAN+rVV10": "1.7e-2, 1.1e1, 1.7e4, 1.0e6", "PBEsol": "8.2e-3, 6.1e0, 1.1e4, 7.5e5", "RPBE": "4.9e-1, 1.6e2, 1.2e5, 4.6e6", "fastest_over_slowest": "60, 26, 10, 6.1"}, "hopping along the step's foot": {"prefactor": "1.9e12, 1.9e12, 1.9e12, 1.9e12 (from vibrations of 1.9, 2.0 and 2.9 THz at the site, and 1.8 and 3.1 THz across the saddle)", "r²SCAN+rVV10": "4.0e5, 8.8e6, 3.0e8, 2.1e9", "PBEsol": "2.1e5, 5.2e6, 2.0e8, 1.6e9", "RPBE": "4.1e6, 5.7e7, 1.1e9, 5.9e9", "fastest_over_slowest": "20, 11, 5.5, 3.8"}, "descending by a hop": {"prefactor": "1.7e12, 1.7e12, 1.7e12, 1.7e12 (from vibrations of 2.2, 2.2 and 3.2 THz at the site, and 2.7 and 3.3 THz across the saddle)", "r²SCAN+rVV10": "3.9e-7, 2.2e-3, 4.1e1, 9.5e3", "PBEsol": "6.8e-8, 5.4e-4, 1.5e1, 4.4e3", "RPBE": "1.0e-4, 1.9e-1, 9.7e2, 1.1e5", "fastest_over_slowest": "1.5e3, 3.5e2, 65, 26"}, "descending by exchange": {"prefactor": "1.6e12, 1.6e12, 1.6e12, 1.6e12 (assumed to be that for hopping on the terrace, so these rates may be tenfold off or more)", "r²SCAN+rVV10": "1.3e-2, 8.9e0, 1.5e4, 9.2e5", "PBEsol": "3.2e-3, 2.9e0, 6.7e3, 4.9e5", "RPBE": "4.3e0, 9.1e2, 4.1e5, 1.2e7", "fastest_over_slowest": "1.3e3, 3.2e2, 61, 24"}}, "sites_and_saddles_in_r²SCAN+rVV10": {"terrace site": {"nearest_neighbours_A": "1 Au at 2.78, 3 Au at 2.79", "distance_beyond_the_edge's_row_A": -4.24, "height_over_the_edge's_row_A": 1.96, "most_displaced_atom_of_the_slab": "Au, by 0.17 Å", "adatom's_Bader_charge_e": 0.58, "adatom's_Hirshfeld_moment_muB": 0.0, "change_in_the_work_function_eV": -0.26, "atoms_around_the_adatom_A": "Bi 0.00 0.00 0.00; Au -1.55 1.73 -1.52; Au 1.56 1.72 -1.53; Au -1.54 -1.25 -1.96; Au 1.54 -1.25 -1.96; Au 0.00 0.56 -3.80"}, "saddle on the terrace": {"energy_over_the_terrace_site_eV": 0.826, "nearest_neighbours_A": "1 Au at 2.63, 1 Au at 2.64", "distance_beyond_the_edge's_row_A": -4.21, "height_over_the_edge's_row_A": 2.15, "most_displaced_atom_of_the_slab": "Au, by 0.35 Å", "adatom's_Bader_charge_e": 0.54, "adatom's_Hirshfeld_moment_muB": 0.0, "change_in_the_work_function_eV": -0.27, "adatom's_rough_share_of_the_motion_along_the_path": 0.9, "atoms_around_the_adatom_A": "Bi 0.00 0.00 0.00; Au 0.01 1.99 -1.72; Au 0.00 -1.42 -2.22; Au -2.88 1.66 -1.74; Au 2.90 1.63 -1.74; Au -2.89 -1.15 -2.15; Au 2.89 -1.17 -2.16"}, "site at the brink": {"energy_over_the_terrace_site_eV": -0.061, "nearest_neighbours_A": "3 Au at 2.79, 1 Au at 2.80", "distance_beyond_the_edge's_row_A": -1.35, "height_over_the_edge's_row_A": 1.89, "most_displaced_atom_of_the_slab": "Au, by 0.16 Å", "adatom's_Bader_charge_e": 0.56, "adatom's_Hirshfeld_moment_muB": 0.0, "change_in_the_work_function_eV": -0.25, "atoms_around_the_adatom_A": "Bi 0.00 0.00 0.00; Au 1.56 -1.31 -1.90; Au -1.55 -1.31 -1.91; Au 1.52 1.71 -1.60; Au -1.52 1.71 -1.60; Au 0.01 0.61 -3.80"}, "saddle of the descent by a hop": {"energy_over_the_terrace_site_eV": 1.042, "nearest_neighbours_A": "2 Au at 2.64", "distance_beyond_the_edge's_row_A": 0.61, "height_over_the_edge's_row_A": 2.0, "most_displaced_atom_of_the_slab": "Au, by 0.25 Å", "adatom's_Bader_charge_e": 0.49, "adatom's_Hirshfeld_moment_muB": 0.51, "cell's_moment_muB": 0.52, "change_in_the_work_function_eV": -0.29, "adatom's_rough_share_of_the_motion_along_the_path": 0.94, "atoms_around_the_adatom_A": "Bi 0.00 0.00 0.00; Au -1.68 -0.34 -2.00; Au 1.68 -0.32 -2.01; Au 0.00 1.62 -3.47; Au 1.45 -3.14 -2.39; Au -1.44 -3.16 -2.39"}, "saddle of the descent by exchange": {"energy_over_the_terrace_site_eV": 0.772, "nearest_neighbours_A": "1 Au at 2.73, 1 Au at 2.77, 1 Au at 2.80", "distance_beyond_the_edge's_row_A": -0.35, "height_over_the_edge's_row_A": 1.24, "most_displaced_atom_of_the_slab": "Au, by 2.07 Å, with its neighbours 1 Au at 2.63, 1 Au at 2.72, 1 Bi at 2.73 Å", "adatom's_Bader_charge_e": 0.62, "adatom's_Hirshfeld_moment_muB": 0.0, "change_in_the_work_function_eV": -0.26, "adatom's_rough_share_of_the_motion_along_the_path": 0.34, "atoms_around_the_adatom_A": "Bi 0.00 0.00 0.00; Au -0.76 2.53 -0.69; Au 2.49 0.52 -1.08; Au -0.58 -2.29 -1.50; Au 0.88 -0.43 -3.23; Au 2.39 -2.32 -1.52; Au -3.43 0.58 -1.15; Au 1.03 2.44 -2.73; Au -1.93 -0.46 -3.24"}, "site at the step's foot": {"energy_over_the_terrace_site_eV": 0.02, "nearest_neighbours_A": "2 Au at 2.84, 2 Au at 2.85, 1 Au at 3.03", "distance_beyond_the_edge's_row_A": 3.07, "height_over_the_edge's_row_A": 0.12, "most_displaced_atom_of_the_slab": "Au, by 0.16 Å", "adatom's_Bader_charge_e": 0.6, "adatom's_Hirshfeld_moment_muB": 0.0, "change_in_the_work_function_eV": -0.21, "atoms_around_the_adatom_A": "Bi 0.00 0.00 0.00; Au 1.53 1.76 -1.63; Au -1.53 1.76 -1.63; Au 1.56 -1.10 -2.12; Au -1.57 -1.09 -2.12; Au 0.00 -2.98 -0.55; Au 0.00 0.53 -3.98"}, "saddle along the step's foot": {"energy_over_the_terrace_site_eV": 0.415, "nearest_neighbours_A": "1 Au at 2.75, 1 Au at 2.81, 1 Au at 2.93, 1 Au at 2.96", "distance_beyond_the_edge's_row_A": 2.48, "height_over_the_edge's_row_A": 0.52, "most_displaced_atom_of_the_slab": "Au, by 0.37 Å", "adatom's_Bader_charge_e": 0.57, "adatom's_Hirshfeld_moment_muB": 0.0, "change_in_the_work_function_eV": -0.19, "adatom's_rough_share_of_the_motion_along_the_path": 0.71, "atoms_around_the_adatom_A": "Bi 0.00 0.00 0.00; Au -0.32 -0.49 -2.68; Au 1.28 -2.37 -0.80; Au -1.74 -2.20 -0.83; Au -0.26 2.30 -1.85; Au 2.64 -0.37 -2.27; Au -3.25 -0.37 -2.36; Au 2.64 2.41 -1.99"}}, "clean_surface": {"work_function_eV": {"r²SCAN+rVV10": 5.13, "PBEsol": 5.18, "RPBE": 4.89}}, "free_atom": {"moment_muB": {"r²SCAN+rVV10": 3.0, "PBEsol": 3.0, "RPBE": 3.0}}, "run_times": ["r²SCAN+rVV10 relaxation of a bulk metal in the DFT code (1 atoms): 8 s on 8 vCPUs (AMD EPYC).", "r²SCAN+rVV10 relaxation of a clean slab (80 atoms): 1,035 s on 16 vCPUs (AMD EPYC 9755).", "search for sites and paths on the learned potential PET-MAD-S v1.6.0 (81 atoms): 477 s on 8 vCPUs (AMD EPYC).", "r²SCAN+rVV10 single points that steer the search in the DFT code, 4 runs (81 atoms): 17 to 21 s each on one H100.", "search for sites and paths on the learned potential PET-MAD-S v1.6.0, corrected to the DFT points so far, 3 runs (81 atoms): 407 to 465 s each on 8 vCPUs (AMD EPYC, Intel Xeon).", "r²SCAN+rVV10 points that settle a minimum, and its search for lower states, in the DFT code, 4 runs (81 atoms): 38 to 64 s each on one H100.", "r²SCAN+rVV10 points that settle a saddle, and its search for lower states, in the DFT code, 5 runs (81 atoms): 43 to 95 s each on one H100.", "r²SCAN+rVV10 single point of a clean slab, with the search for lower states, in the DFT code (80 atoms): 721 s on 16 vCPUs (AMD EPYC).", "r²SCAN+rVV10 states of a free atom in the DFT code (1 atoms): 44 s on 8 vCPUs (AMD EPYC).", "r²SCAN+rVV10 single points for the adatom's vibrations in the DFT code, 6 runs (81 atoms): 25 to 45 s each on one H100.", "PBEsol relaxation of a bulk metal in the DFT code (1 atoms): 7 s on 8 vCPUs (AMD EPYC).", "PBEsol relaxation of a clean slab, 2 runs (80 atoms): 87 to 817 s each on 16 vCPUs (Intel Xeon 6975P-C, Intel Xeon Platinum 8488C).", "PBEsol single point of a clean slab, with the search for lower states, in the DFT code (80 atoms): 424 s on 16 vCPUs (Intel Xeon 6975P-C).", "PBEsol states of a free atom in the DFT code (1 atoms): 13 s on 8 vCPUs (AMD EPYC).", "PBEsol points that settle a minimum, and its search for lower states, in the DFT code, 3 runs (81 atoms): 29 to 31 s each on one H100.", "PBEsol points that settle a saddle, and its search for lower states, in the DFT code, 5 runs (81 atoms): 37 to 101 s each on one H100.", "RPBE relaxation of a bulk metal in the DFT code (1 atoms): 7 s on 8 vCPUs (AMD EPYC).", "RPBE relaxation of a clean slab, 2 runs (80 atoms): 122 to 603 s each on 16 vCPUs (AMD EPYC 9755).", "RPBE single point of a clean slab, with the search for lower states, in the DFT code (80 atoms): 672 s on 16 vCPUs (AMD EPYC 9755).", "RPBE states of a free atom in the DFT code (1 atoms): 14 s on 8 vCPUs (AMD EPYC).", "RPBE points that settle a minimum, and its search for lower states, in the DFT code, 3 runs (81 atoms): 36 to 37 s each on one H100.", "RPBE points that settle a saddle, and its search for lower states, in the DFT code, 5 runs (81 atoms): 46 to 62 s each on one H100."]}